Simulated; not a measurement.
{"material": "amorphous Al₅₄Hf₂₆Si₁₂La₈ oxide", "nominal_atomic_percent": {"Al": 20.07, "Hf": 9.67, "La": 2.97, "O": 62.83, "Si": 4.46}, "how_its_cells_were_made": "The learned potential PET-MAD-S 1.6 cooled 6 melts of about 100 atoms (starting temperature 3800 to 4500 K) at 85 to 98 K/ps, with its pressure corrected to DFT's, to 45% of their starting temperature, and then to 300 K in a few ps. VASP, in r²SCAN+rVV10 without spin, then relaxed each glass's atoms and volume at 0 K. Springs kept the hot anions from pairing. So fast a quench leaves more disorder than a real glass has, and the composition may really crystallise or unmix.", "cell": "Number 1 of 6. One cell's values scatter about the glass's.", "atoms_in_the_cell": {"Al": 21, "Hf": 10, "La": 3, "O": 64, "Si": 4}, "structure": {"method": "A learned potential's quench, last relaxed in r²SCAN+rVV10 by our DFT code.", "cubic_cell_side_angstrom": 10.573, "positions_angstrom": {"Al": [[3.68, 9.79, 5.29], [3.45, 5.29, 1.56], [6.48, 0.66, 0.86], [7.3, 4.46, 5.05], [1.49, 0.65, 10.4], [6.41, 0.19, 6.4], [5.32, 1.2, 3.53], [7.25, 10.17, 3.64], [5.12, 8.07, 7.08], [0.18, 1.88, 7.52], [10.01, 4.74, 5.34], [2.84, 2.31, 2.26], [9.99, 9.23, 10.14], [9.75, 0.12, 2.13], [5.84, 5.53, 2.93], [5.17, 4.46, 6.81], [10.09, 3.11, 10.23], [4.22, 6.41, 4.96], [9.86, 1.98, 4.92], [2.46, 3.03, 9.08], [9.26, 10.3, 7.49]], "Hf": [[4.63, 0.36, 8.83], [7.09, 8.18, 9.04], [8.26, 7.54, 1.98], [8.35, 7.73, 5.69], [3.91, 6.01, 8.87], [2.49, 2.42, 5.5], [8.07, 2.64, 2.62], [1.71, 9.47, 7.65], [7.27, 2.48, 8.19], [5.33, 3.35, 0.09]], "La": [[0.97, 7.41, 3.49], [0.98, 6.54, 10.16], [4.8, 8.27, 1.38]], "O": [[10.0, 3.42, 1.52], [7.46, 3.87, 10.03], [6.37, 1.65, 9.82], [2.63, 10.48, 9.29], [9.54, 8.72, 6.81], [1.85, 2.4, 7.57], [9.9, 4.82, 9.88], [10.5, 5.07, 3.65], [6.85, 7.47, 6.99], [0.27, 0.28, 8.35], [2.42, 0.44, 5.84], [8.47, 5.67, 5.53], [3.39, 6.49, 0.24], [8.46, 9.58, 2.56], [2.4, 0.74, 1.49], [9.92, 7.94, 0.78], [6.07, 9.64, 7.78], [0.69, 8.55, 9.15], [9.33, 7.54, 3.82], [3.85, 3.55, 6.16], [2.25, 8.6, 1.46], [8.31, 5.7, 1.19], [10.55, 0.05, 0.51], [5.14, 0.25, 5.1], [7.02, 8.22, 0.49], [7.89, 0.85, 7.21], [5.28, 10.17, 10.57], [9.68, 1.46, 3.29], [6.81, 3.8, 6.68], [2.49, 6.11, 5.19], [7.39, 9.54, 5.24], [5.07, 7.67, 9.0], [5.63, 5.28, 4.85], [3.45, 3.53, 1.2], [4.54, 6.16, 6.89], [5.12, 4.38, 8.73], [9.44, 2.55, 8.6], [10.09, 0.87, 6.19], [5.87, 10.33, 2.5], [2.29, 7.02, 7.91], [8.74, 3.32, 4.8], [3.89, 2.19, 9.64], [3.78, 2.01, 3.69], [5.54, 1.53, 7.4], [8.6, 9.59, 9.12], [3.73, 9.42, 7.26], [5.87, 2.18, 1.75], [4.54, 8.13, 5.31], [0.48, 3.17, 5.64], [0.61, 9.91, 2.99], [1.47, 8.3, 5.9], [0.28, 5.9, 6.42], [8.21, 1.15, 1.22], [4.02, 6.13, 3.07], [1.14, 2.38, 10.15], [7.08, 4.28, 3.23], [1.53, 5.3, 1.75], [5.36, 5.09, 1.22], [7.09, 1.4, 3.94], [1.51, 3.02, 3.14], [6.5, 7.18, 2.92], [3.19, 9.65, 3.54], [8.01, 6.43, 9.18], [2.35, 4.72, 9.18]], "Si": [[0.57, 4.18, 2.48], [8.34, 5.27, 10.22], [2.11, 9.91, 2.39], [1.63, 6.74, 6.43]]}}, "density": {"method": "The volume that VASP's r²SCAN+rVV10 gave after the learned potential's quench.", "known_error": "It was 4% from the measured density (root mean square) in 45 oxide glasses and dense films.", "g_per_cm3": 5.49}, "thermal_conductivity": {"method": "Calculated by the harmonic theory of Allen and Feldman, in r²SCAN+rVV10 without spin, by our plane-wave PAW DFT code. That relaxed the cell's atoms again at its volume, to 0.003 eV/Å, and found its force constants by perturbation theory, at 500 eV and Γ. They were interpolated to 4×4×4 wavevectors, with the long-ranged forces of the Born charges. A mode's diffusivity sums its couplings to the others by the heat flux, and we gave that sum's delta function a Gaussian's standard deviation of 1.3 meV, which is four spacings of the lower half of the modes. The modes have Bose–Einstein statistics, and the structure is frozen at every temperature. Anharmonicity, the long free paths of sound waves, any electrons' heat and a film's interfaces are left out.", "known_error": "It usually reads low, and it failed its check on films. For about 55 bulk oxide glasses at room temperature, it gave a median 0.8 of the measured value, and 0.65 to 1.1 for eight in ten. About a quarter of those were measured as diffusivities, which we multiplied by our own heat capacities. For 19 oxide and nitride films the median was 0.8 too, but that range was 0.5 to 1.6, and it predicted the changes between one laboratory's films no better than assuming none. In–Zn and In–Ga–Zn oxides read 0.45 to 0.75, and no oxide of Hf or Zr could be checked. Other temperatures are nearly unchecked, and the cold values can be much lower still, as Si₃N₄'s was at 100 K.", "at_300_k_w_per_m_k": 0.944, "along_x_y_and_z_at_300_k_w_per_m_k": [1.01, 0.857, 0.967], "by_temperature_w_per_m_k": {"100 K": 0.409, "150 K": 0.602, "200 K": 0.751, "250 K": 0.862, "300 K": 0.944, "400 K": 1.05, "500 K": 1.11, "600 K": 1.15}}, "dielectric_response": {"method": "Perturbation theory in r²SCAN+rVV10 by our DFT code, on a shifted 2×2×2 mesh, with the ions' part from the harmonic modes at Γ. One soft mode can dominate that part in a cell.", "known_error": "These weren't themselves checked against measurements. In 356 oxide cells both constants were a median 2% above those of a method in VASP, whose static constant erred by about 25% against measured oxides. That one was 1.6 to 1.8 times too high for five of nine films with much La or Zr, and only 0.4 to 0.6 of the four highest measured constants, those of Nb₂O₅, SrTa₂O₆, LaLuO₃ and a bismuth borate.", "electronic_dielectric_constant": 3.4, "static_dielectric_constant": 14.5, "mean_born_charges_e": {"Al": 2.93, "Hf": 4.68, "La": 4.11, "O": -2.08, "Si": 3.16}}, "run_times": ["r²SCAN+rVV10 relaxation, perturbation theory with a field and Allen–Feldman sums in our DFT code (102 atoms): 369 s on 16 vCPUs (AMD EPYC)."]}